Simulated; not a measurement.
{"material": "amorphous SiO₂/largely crystalline HfO₂ with an oxide layer of 50% La and 50% Pm", "family": "dipole layers between amorphous silica and largely crystalline hafnia", "design": {"dopant": "La", "codopant": "Pm", "share": 50}, "added_cations_1e14_per_cm2": {"La": 3.63, "Pm": 3.63}, "method": "Learned potentials made this structure. NEP89 quenched the two films, and PET-MAD relaxed them, and then, with every mass set to 25 u, melted the middle of the stack at 5000 K, held it at 3200 K for 4.5 ps, cooled it to 1400 K in 9 ps and then to 100 K, and relaxed it. r²SCAN in our DFT code at 500 eV (PAW, Γ point, dipole correction) then relaxed it for up to 12 steps, towards 0.12 eV/Å. Atoms tagged 0 stayed where the potentials put them, and those tagged 2 moved as one body. The undoped stacks' and crystalline oxides' values were calculated beforehand in our DFT code, with the same PAW files. A threshold shift is the vacuum step of a blank, which is the same stack with a layer of HfO₂, less this stack's. The learned potential is poor for open 4f shells, so it melted La in place of Pm, and only the DFT relaxation tells the two apart. There Pm is trivalent, with its 4f electrons held in the core, so their levels are left out of the gap.", "check_against_measurements": "This method missed its check: for six elements, differences between mean shifts were 0.32 V off, where 0.25 was allowed and predicting no change gives 0.44. That supports a large change's direction, and not its size. The other quantities are unchecked. No measured shift was compared for Pm.", "limits": "There is no silicon channel, gate metal or fixed charge, and the layer was put at the interface by hand. The potentials have no explicit long-range electrostatics. PET-MAD's energies favour large dipoles more than r²SCAN's do, so it probably exaggerates differences between layers. The slab's free faces can set its gap. The melt's height is fixed by an assumed volume for each oxide, which the added thickness mostly repeats.", "note": "This is one small glass. Its step scatters from glass to glass by 0.6 to 1.2 V, depending on the layer, so only the mean of many is a prediction. A state's shares are as our DFT code divides it among the atoms, and another division would give other shares.", "caution": "Some of these results are doubtful; see the notes after them.", "zero_of_the_shifts": "The blank only adds HfO₂ to HfO₂, which should shift nothing, yet its vacuum step lies 0.26 ± 0.05 V from that of the stack with no layer, for an unknown cause. So the zero of these shifts is unsure by about that much, and those from the blank were mostly more negative than the measured ones.", "threshold_shift_of_all_cells_V": {"mean": -0.675, "standard_error": 0.064, "cells": 128, "mean_from_the_stack_with_no_layer": -0.411}, "r2SCAN": {"vacuum_step_hafnia_less_silica_eV": -1.652, "slab_gap_eV": 3.407, "highest_filled_state_shares": {"Si": 0.03, "O": 0.95, "Hf": 0.0, "Pm": 0.01, "La": 0.01}, "lowest_empty_state_shares": {"Si": 0.0, "O": 0.39, "Hf": 0.6, "Pm": 0.0, "La": 0.01}, "threshold_shift_V": -0.261, "largest_force_left_eV_per_angstrom": 0.085, "dopants": {"La": {"effective_coordination_number": 5.25, "oxygen_bond_angstrom": 2.407, "share_of_its_oxygens_on_Si": 0.57, "share_of_its_oxygens_on_Hf": 0.48}, "Pm": {"effective_coordination_number": 5.98, "oxygen_bond_angstrom": 2.404, "share_of_its_oxygens_on_Si": 0.48, "share_of_its_oxygens_on_Hf": 0.61}}, "Si_O_Si_bridges": 40, "oxygens_on_one_Si": 16, "O_O_bonds": 0}, "structure_from_the_learned_potentials": {"cell_angstrom": [10.5, 10.5, 30.0], "elements": "Si Si O O O O Si Si O Si Si Si O O Si O O O O O Si Si Si O Si Si O O Si Si O Si O O O O O Si Si O O O O O O O O O O O Si O Si O O O Si O O O Si O O O O O O O O Si Si O O O O O O O O Hf Hf O Hf Hf O O Hf O O Hf Hf O O O Hf O O O O O O O Hf O O Hf Hf Hf Hf O O Hf Hf O O O Hf Hf O O O O O O Hf O O Hf Hf O O O O Hf O O Hf O O O Hf O Hf O O O Pm O O O O La O La Pm O O O Pm La O Pm O La", "tags": "01010001011101111101010101100000111011110001101110110101101000011001101012222211222222211221121212121111111222211221222111212212121221111122111111111111111111111111", "positions_angstrom": [[0.085, 1.847, 6.529], [1.063, 8.146, 9.543], [5.733, 1.923, 9.192], [2.248, 5.263, 13.286], [9.48, 2.924, 5.898], [9.494, 8.159, 6.469], [8.336, 3.964, 6.525], [2.285, 9.985, 11.791], [6.788, 7.422, 6.239], [2.777, 2.424, 11.315], [6.916, 1.346, 10.14], [4.551, 2.352, 13.986], [6.843, 3.628, 5.95], [3.85, 9.525, 11.738], [4.667, 8.138, 11.576], [5.879, 3.236, 13.613], [6.259, 8.222, 11.999], [7.97, 9.884, 13.032], [8.656, 5.58, 6.42], [10.312, 7.993, 14.79], [0.212, 9.227, 6.82], [9.09, 4.692, 11.447], [4.4, 2.756, 8.797], [8.045, 4.178, 12.613], [8.275, 7.118, 6.901], [8.826, 7.208, 9.953], [1.403, 8.926, 10.905], [4.267, 8.167, 5.458], [3.259, 9.254, 6.208], [3.869, 7.798, 8.576], [1.657, 8.867, 6.097], [5.261, 3.991, 6.211], [3.656, 2.258, 12.653], [8.267, 5.909, 10.754], [1.622, 3.515, 11.364], [4.216, 2.88, 5.586], [4.873, 0.889, 14.604], [8.845, 0.717, 17.679], [9.78, 6.731, 15.618], [3.694, 3.098, 10.162], [1.594, 2.156, 5.98], [10.28, 0.24, 6.333], [2.362, 7.375, 9.004], [4.691, 7.806, 9.976], [1.715, 9.875, 13.285], [8.092, 7.309, 8.521], [8.375, 1.476, 9.444], [2.189, 0.933, 11.039], [6.959, 2.12, 11.554], [3.715, 9.208, 7.778], [7.312, 2.736, 12.993], [8.595, 8.52, 10.846], [5.203, 6.975, 6.137], [8.176, 1.951, 14.077], [8.313, 3.641, 8.105], [8.828, 10.237, 16.396], [7.429, 9.324, 11.651], [0.012, 2.103, 8.131], [10.421, 7.023, 9.768], [4.516, 6.73, 7.577], [3.172, 1.799, 6.257], [5.078, 5.465, 5.511], [3.427, 1.845, 7.868], [10.374, 5.252, 12.224], [9.567, 3.591, 10.355], [3.462, 0.288, 5.701], [4.916, 3.97, 7.823], [2.386, 0.399, 18.699], [6.713, 10.298, 10.553], [9.313, 2.744, 8.999], [1.142, 4.29, 12.705], [0.502, 9.185, 8.439], [5.561, 4.679, 18.506], [4.276, 4.291, 22.73], [1.799, 2.536, 24.487], [4.608, 6.041, 24.541], [9.858, 2.533, 24.542], [1.799, 6.038, 24.488], [8.276, 5.92, 20.983], [4.223, 4.202, 16.756], [3.165, 9.538, 23.014], [7.048, 9.539, 24.486], [5.753, 7.787, 24.116], [0.501, 4.283, 24.117], [4.275, 0.789, 22.73], [1.748, 7.788, 22.529], [0.5, 7.784, 24.116], [2.862, 4.601, 18.693], [8.718, 2.314, 17.328], [0.504, 0.784, 24.117], [8.416, 9.536, 23.014], [9.949, 0.848, 18.912], [2.021, 7.351, 18.55], [9.528, 0.785, 22.729], [4.298, 1.243, 19.3], [6.998, 7.784, 22.529], [5.868, 2.387, 20.041], [1.799, 9.536, 24.487], [7.425, 0.373, 18.406], [7.05, 6.039, 24.489], [0.484, 9.108, 20.262], [2.851, 9.797, 20.982], [6.891, 4.36, 20.293], [4.095, 2.348, 17.672], [4.74, 6.997, 17.547], [2.173, 8.021, 20.488], [1.868, 4.091, 20.426], [3.164, 6.04, 23.014], [5.75, 0.787, 24.117], [4.607, 9.537, 24.541], [7.046, 2.536, 24.486], [3.616, 8.593, 17.667], [1.204, 5.565, 17.524], [9.858, 6.034, 24.539], [1.748, 4.287, 22.531], [5.543, 10.238, 20.29], [8.415, 2.534, 23.015], [8.415, 6.035, 23.014], [4.605, 2.54, 24.542], [8.023, 9.448, 20.917], [3.089, 2.363, 20.7], [2.72, 8.926, 15.99], [9.526, 4.283, 22.73], [8.305, 2.655, 20.74], [3.165, 2.539, 23.014], [6.998, 0.786, 22.53], [0.355, 5.156, 19.571], [5.75, 4.288, 24.118], [9.667, 3.211, 18.961], [6.995, 4.288, 22.531], [0.48, 3.69, 17.482], [1.748, 0.789, 22.529], [9.526, 7.786, 22.727], [6.184, 8.262, 20.586], [2.824, 6.004, 20.907], [4.733, 10.212, 17.583], [7.252, 0.832, 20.353], [5.701, 5.007, 15.707], [4.276, 7.789, 22.728], [9.858, 9.534, 24.541], [1.197, 0.557, 20.27], [0.55, 2.568, 20.371], [4.258, 6.024, 19.295], [8.196, 4.586, 18.78], [8.417, 5.982, 15.156], [4.19, 8.054, 19.792], [7.026, 6.24, 17.168], [5.681, 6.069, 20.683], [4.203, 7.079, 12.701], [3.674, 3.074, 15.146], [9.774, 6.837, 17.3], [9.789, 3.32, 15.366], [0.592, 3.113, 13.638], [9.368, 7.386, 19.69], [6.463, 10.095, 15.767], [0.54, 1.247, 15.652], [0.476, 5.619, 15.526], [7.178, 7.778, 18.995], [2.232, 7.198, 14.3], [10.008, 10.312, 14.2], [6.361, 7.917, 15.346], [2.663, 0.931, 16.115], [2.827, 5.58, 16.341], [6.288, 6.252, 13.801]]}, "structure_after_r2SCAN": {"cell_angstrom": [10.5, 10.5, 30.0], "elements": "Si Si O O O O Si Si O Si Si Si O O Si O O O O O Si Si Si O Si Si O O Si Si O Si O O O O O Si Si O O O O O O O O O O O Si O Si O O O Si O O O Si O O O O O O O O Si Si O O O O O O O O Hf Hf O Hf Hf O O Hf O O Hf Hf O O O Hf O O O O O O O Hf O O Hf Hf Hf Hf O O Hf Hf O O O Hf Hf O O O O O O Hf O O Hf Hf O O O O Hf O O Hf O O O Hf O Hf O O O Pm O O O O La O La Pm O O O Pm La O Pm O La", "tags": "01010001011101111101010101100000111011110001101110110101101000011001101012222211222222211221121212121111111222211221222111212212121221111122111111111111111111111111", "positions_angstrom": [[0.085, 1.847, 6.529], [1.07, 8.158, 9.537], [5.733, 1.923, 9.192], [2.173, 5.688, 13.275], [9.48, 2.924, 5.898], [9.494, 8.159, 6.469], [8.336, 3.964, 6.525], [2.185, 10.189, 11.704], [6.788, 7.422, 6.239], [2.726, 2.606, 11.336], [6.898, 1.373, 10.151], [4.453, 2.558, 14.023], [6.843, 3.628, 5.95], [3.794, 9.897, 11.56], [4.545, 8.46, 11.551], [5.834, 3.357, 13.649], [6.134, 8.425, 12.025], [8.002, 10.07, 12.87], [8.656, 5.58, 6.42], [10.032, 8.323, 14.675], [0.212, 9.227, 6.82], [9.094, 4.702, 11.412], [4.4, 2.756, 8.797], [8.063, 4.175, 12.57], [8.275, 7.118, 6.901], [8.818, 7.187, 9.948], [1.429, 9.032, 10.833], [4.267, 8.167, 5.458], [3.259, 9.254, 6.208], [3.869, 7.798, 8.576], [1.657, 8.867, 6.097], [5.261, 3.991, 6.211], [3.608, 2.38, 12.668], [8.245, 5.853, 10.658], [1.721, 3.836, 11.393], [4.216, 2.88, 5.586], [4.708, 1.134, 14.752], [8.478, 1.19, 17.613], [9.462, 7.088, 15.522], [3.689, 3.128, 10.15], [1.594, 2.156, 5.98], [10.28, 0.24, 6.333], [2.362, 7.375, 9.004], [4.632, 7.919, 10.008], [1.572, 9.972, 13.175], [8.092, 7.309, 8.521], [8.375, 1.51, 9.5], [1.974, 1.181, 11.075], [6.845, 2.118, 11.587], [3.715, 9.208, 7.778], [7.234, 2.818, 12.979], [8.514, 8.46, 10.862], [5.203, 6.975, 6.137], [8.133, 2.066, 14.069], [8.313, 3.641, 8.105], [8.507, 10.633, 16.404], [7.405, 9.389, 11.584], [0.012, 2.103, 8.131], [10.424, 7.052, 9.807], [4.516, 6.73, 7.577], [3.172, 1.799, 6.257], [5.078, 5.465, 5.511], [3.427, 1.845, 7.868], [10.306, 5.372, 12.222], [9.633, 3.598, 10.346], [3.462, 0.288, 5.701], [4.916, 3.97, 7.823], [1.93, 1.039, 18.612], [6.703, 10.304, 10.441], [9.313, 2.744, 8.999], [1.184, 4.592, 12.725], [0.502, 9.185, 8.439], [5.235, 5.099, 18.482], [3.885, 4.815, 22.625], [1.408, 3.06, 24.382], [4.217, 6.564, 24.436], [9.467, 3.057, 24.437], [1.408, 6.562, 24.383], [7.902, 6.453, 20.879], [3.922, 4.586, 16.694], [2.774, 10.061, 22.91], [6.657, 10.063, 24.381], [5.362, 8.31, 24.011], [0.111, 4.807, 24.012], [3.885, 1.312, 22.626], [1.357, 8.312, 22.424], [0.11, 8.308, 24.011], [2.522, 5.042, 18.633], [8.438, 2.774, 17.216], [0.113, 1.308, 24.012], [8.025, 10.06, 22.909], [9.447, 1.296, 18.954], [1.703, 7.804, 18.442], [9.137, 1.309, 22.624], [3.884, 1.692, 19.34], [6.607, 8.308, 22.424], [5.478, 2.85, 20.022], [1.408, 10.06, 24.382], [6.977, 0.919, 18.244], [6.659, 6.563, 24.384], [0.151, 9.565, 20.129], [2.51, 10.34, 20.841], [6.527, 4.844, 20.2], [3.783, 2.755, 17.672], [4.456, 7.323, 17.468], [1.858, 8.536, 20.372], [1.479, 4.602, 20.334], [2.774, 6.564, 22.91], [5.36, 1.311, 24.012], [4.216, 10.061, 24.436], [6.655, 3.06, 24.381], [3.289, 8.874, 17.487], [0.898, 6.006, 17.409], [9.468, 6.558, 24.434], [1.357, 4.811, 22.426], [5.199, 10.715, 20.198], [8.024, 3.058, 22.91], [8.024, 6.559, 22.909], [4.214, 3.064, 24.438], [7.653, 9.95, 20.801], [2.714, 2.896, 20.669], [2.403, 9.303, 15.84], [9.135, 4.807, 22.626], [7.926, 3.176, 20.64], [2.774, 3.063, 22.909], [6.607, 1.31, 22.425], [-0.012, 5.665, 19.469], [5.359, 4.812, 24.013], [9.304, 3.719, 18.851], [6.605, 4.812, 22.426], [0.164, 4.15, 17.422], [1.357, 1.313, 22.425], [9.136, 8.31, 22.622], [5.846, 8.736, 20.444], [2.449, 6.516, 20.814], [4.284, 10.573, 17.548], [6.899, 1.334, 20.238], [5.433, 5.352, 15.7], [3.886, 8.313, 22.623], [9.467, 10.058, 24.436], [0.772, 1.059, 20.174], [0.174, 3.074, 20.26], [3.92, 6.455, 19.234], [7.842, 5.093, 18.681], [8.076, 6.356, 15.13], [3.856, 8.52, 19.658], [6.705, 6.61, 17.116], [5.321, 6.559, 20.627], [3.94, 7.596, 12.775], [3.534, 3.359, 15.109], [9.467, 7.262, 17.188], [9.696, 3.621, 15.23], [0.745, 3.396, 13.7], [9.036, 7.853, 19.537], [6.157, 10.427, 16.032], [0.377, 1.581, 15.69], [0.178, 6.0, 15.425], [6.817, 8.246, 18.836], [1.87, 7.674, 14.152], [9.835, 10.639, 14.21], [6.082, 8.289, 15.469], [2.519, 1.311, 16.165], [2.537, 5.972, 16.26], [5.945, 6.672, 13.857]]}, "notes_on_the_results": {"known_limit": "Where our DFT code holds a lanthanide's 4f shell in the core, it uses pslibrary's PAW files with an added f projector. That projector was set by agreement with VASP, so a repeat in VASP isn't wholly independent. "}, "run_times": ["melt and quench of 2 cells with the learned potential PET-MAD, 64 runs (164 atoms): 2,078 to 4,706 s each on 4 vCPUs (AMD EPYC, Intel Xeon).", "r²SCAN relaxation in our DFT code, 128 runs (164 atoms): 149 to 1,070 s each on 16 vCPUs (AMD EPYC, Intel Xeon).", "HSE06 single point in our DFT code, 4 runs (164 atoms): 526 to 915 s each on 16 vCPUs (AMD EPYC, Intel Xeon)."]}